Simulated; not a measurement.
{"formula": "VNi4Ru", "space_group": "Cmcm", "property": "magnetic ground state among collinear orders", "method": {"name": "r²SCAN", "program": "dft", "known_error": "On metals of V to Ni other than oxides and halides in our tests, it told rightly whether a magnet has a net moment or is an antiferromagnet in 82 of 96, made strong magnets' net moments 14% too large on average, and gave moments to 13 of 22 that have no magnetic order. Its competing phases and elements may have used any of our builds. Put on one zero, their energies agreed within 0.13 meV per atom in nine of ten, but about one magnetic run in fifty ended in another state."}, "values": {"magnetic_order": "none", "kind_of_order_is_decided_in_this_method": true, "net_moment_μB_per_formula_unit": 0.0}, "structure": {"cell": {"a": 4.856, "b": 13.905, "c": 4.008}, "sites": [["V", "4c", 0, 0.1238, 0.25], ["Ni", "8g", 0.2485, 0.4586, 0.25], ["Ni", "8g", 0.2501, 0.7921, 0.25], ["Ru", "4c", 0, 0.6259, 0.25]], "relaxed_in": "r²SCAN", "starting_structure": "a calculated one from the Alexandria database"}, "ground_state": {"method": "r²SCAN", "program": "dft", "energy_above_hull_meV_per_atom": 63}, "notes_on_the_results": {"notes": ["No lower state came from starting with parallel or opposed spins. The first, coarse run had moments, which died in the relaxation."]}}